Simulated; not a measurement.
{"formula": "Cu5ZnAl2", "space_group": "I4_1/amd", "property": "orbital make-up of the electronic states", "method": {"name": "r²SCAN, with Löwdin's projections of the states", "program": "our DFT code", "known_error": "In our tests on 61 crystals, our DFT code and VASP agreed within 0.05 eV on a centre and 1 point on a share nine times in ten, but another choice of orbitals often changes a share by 10 to 60% of itself, and typically moves a centre by 0.1 eV, or by 0.3 for an early metal's d and 0.7 for a metal's p."}, "notes": ["Our DFT code projects the states on free atoms' orbitals, made orthogonal by Löwdin's method, and our own script averages over energy, so counts and shares are approximate.", "A shell's centre is the mean energy of the middle 80% of its filled states, over all its element's atoms, and its marks are the means around their 10% and 90% points. Its count includes its share of the bonds, so a formally empty shell has one too.", "In our tests against measurement (in arXiv:1505.05245 and arXiv:2007.11150), r²SCAN put the d states of Zn and Cd 1.6 to 3.2 eV too high.", "Energies are from the Fermi level, and states are counted down to −12 eV, or −17 for Zn 3d and Al 3p. A shell may have gaps between its marks, so its centre is a mean and needn't be a level. Weight in a distant band can pull a mark far out, and the centre too.", "Densities of states are of both spins, and are converged to about 5%, except beside narrow peaks and in dips. Those at the Fermi level are averaged over about 0.1 eV, so beside a steep edge they take in its tail.", "The rest of the states lies in shells that aren't named, such as most elements' outer s, or in no orbital, as between the atoms. Most metals' empty p shells aren't projected on, so their neighbours' counts and shares take in part of that weight."], "values": {"filled_shells": {"Cu 3d": {"electrons_per_atom": 9.8, "centre_eV": -3.69, "lower_mark_eV": -5.0, "upper_mark_eV": -2.5}, "Zn 3d": {"electrons_per_atom": 10.0, "centre_eV": -8.0, "lower_mark_eV": -8.2, "upper_mark_eV": -7.2}, "Al 3p": {"electrons_per_atom": 3.0, "centre_eV": -4.03, "lower_mark_eV": -8.0, "upper_mark_eV": -0.8}}, "states_at_the_fermi_level_per_eV_per_atom": 0.21, "mean_states_per_eV_per_atom_in_ranges_from_the_fermi_level": {"−1.5 to 0 eV": 0.29, "−0.3 to 0 eV": 0.24, "0 to 0.3 eV": 0.2, "0 to 1.5 eV": 0.17}, "shares_at_the_fermi_level_percent": {"Al 3p": 40, "Cu 3d": 21, "Zn 3d": 1, "the rest": 39}, "states_at_the_fermi_level_per_eV_per_atom_of_its_element": {"Cu 3d": 0.071, "Zn 3d": 0.009, "Al 3p": 0.34}}, "structure": {"origin_choice": 2, "cell": {"a": 5.791, "c": 11.788}, "sites": [["Cu", "4a", 0, 0.75, 0.125], ["Cu", "16f", 0.2489, 0, 0], ["Zn", "4b", 0, 0.25, 0.375], ["Al", "8e", 0, 0.25, 0.1238]], "relaxed_in": "r²SCAN", "starting_structure": "a calculated one from the Open Quantum Materials Database"}, "ground_state": {"method": "r²SCAN", "program": "our DFT code", "energy_above_hull_meV_per_atom": 23, "magnetic_order": "none"}, "notes_on_the_results": {"notes": ["Within 1.5 eV of the Fermi level the density of states, per eV and atom and averaged over about 0.1 eV, is highest (0.39) at the lower end of that range. Within 1.5 eV of the Fermi level it is lowest (0.13) at +1.10 eV."]}, "run_times": {"this_property": ["Our DFT code, r²SCAN single point with density of states (16 atoms, 7×7×7 k-mesh, 13×13×13 k-mesh for the density of states): 54 s on 16 vCPUs (Intel Xeon)."]}}